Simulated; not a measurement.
{"formula": "V2Pd3Au2", "space_group": "P-1", "property": "magnetic ground state among collinear orders", "method": {"name": "r²SCAN", "program": "dft", "known_error": "On metals of V to Ni other than oxides and halides in our tests, it told rightly whether a magnet has a net moment or is an antiferromagnet in 82 of 96, made strong magnets' net moments 14% too large on average, and gave moments to 13 of 22 that have no magnetic order. Its competing phases and elements may have used any of our builds. Put on one zero, their energies agreed within 0.13 meV per atom in nine of ten, but about one magnetic run in fifty ended in another state."}, "notes": ["The moments are spins alone, and a site's is that within a sphere whose radius is about 0.4 of its atom's shortest bond.", "A label such as Pd1 counts that element's sites, in the structure's order.", "The values with spin–orbit coupling rest on a further run, with no atom moved and the spins started along c. All the others leave it out.", "Plain r²SCAN's moments in the antiferromagnetic metals that we tested were about right where the measured ones are large, but 1 to 2 μB too high where those are about 2 μB or less. Plain r²SCAN also gives moments, small or large, to many metals that have no magnetic order."], "caution": "Some of these results are doubtful; see the notes after them.", "structure": {"cell": {"a": 2.795, "b": 4.767, "c": 8.485, "alpha": 84.48, "beta": 89.72, "gamma": 73.38}, "sites": [["V", "2i", 0.2993, 0.4342, 0.1349], ["Pd", "1a", 0, 0, 0], ["Pd", "2i", 0.4224, 0.15, 0.7283], ["Au", "2i", 0.1389, 0.7175, 0.5792]], "relaxed_in": "r²SCAN", "starting_structure": "a calculated one from the Alexandria database"}, "values": {"magnetic_order": "antiferromagnetic", "kind_of_order_is_decided_in_this_method": true, "net_moment_μB_per_formula_unit": 0.0, "site_moments_μB": {"V": [1.73, -1.73], "Pd1": [0.04, -0.04], "Pd2": [0.04, -0.04]}, "with_spin_orbit": {"sizes_of_spin_moments_μB": {"V": 1.72}}, "without_it_on_the_same_k_points": {"sizes_of_spin_moments_μB": {"V": 1.73}}, "list_of_orders": [{"order": "the ground state's order (spins opposed in none of the V–V pairs at 2.64 Å, all at 2.76 Å, 3/5 at 4.78 Å, none at 6.42 Å and all at 6.45 Å)", "energy_meV_per_magnetic_atom": -160}, {"order": "spins opposed in none of the V–V pairs at 2.64 Å, all at 2.76 Å, 3/5 at 4.78 Å, all at 6.42 Å and none at 6.45 Å", "energy_meV_per_magnetic_atom": -149}, {"order": "spins opposed in none of the V–V pairs at 2.64 Å, all at 2.76 Å, 2/5 at 4.78 Å, none at 6.42 Å and all at 6.45 Å", "energy_meV_per_magnetic_atom": -136}, {"order": "spins opposed in all of the V–V pairs at 2.64 Å, all at 2.76 Å, 4/5 at 4.78 Å, none at 6.42 Å and none at 6.45 Å", "energy_meV_per_magnetic_atom": -135}, {"order": "parallel spins (0.6 μB on V)", "energy_meV_per_magnetic_atom": 0}]}, "ground_state": {"method": "r²SCAN", "program": "dft", "energy_above_hull_meV_per_atom": null}, "notes_on_the_results": {"notes": ["By their coarse meshes of k-points, the list's energies can be several meV off.", "The crystal's relaxation began in space group C2/m with 7 atoms in the primitive cell, and didn't keep that symmetry.", "Spins are parallel out to 2.64 Å, and opposed in all of the V–V pairs at 2.76 Å and in all at 2.80 Å. The spins form (110) layers 1.2 to 1.4 Å apart, two up and two down. Only some starts reach its moments, and DFT often gives such a metal moments that the real one lacks, so this one's may not be real.", "This is the lowest state found from 34 collinear starts. The list's distances and energies, per V, are from rougher runs with fewer k-points, on one structure close to the final one. With the two compared states relaxed and with the full k-points, this state lies 113 meV per V below the state without moments. In the list, the lowest state with parallel spins has a net 1.3 μB per formula unit, and the compared run has 0.0. The list leaves out further states, from −132 up.", "The state without moments gains 85 meV per V by a distortion that changes the crystal's symmetry, to which an opposed order led, and the comparison allows for that."]}}